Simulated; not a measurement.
{"formula": "Mg2BrCl3", "space_group": "R-3m", "property": "Bader charges", "method": {"name": "r²SCAN+rVV10, with Bader's analysis of the density", "program": "our DFT code", "known_error": "In our tests on over 100 crystals, our DFT code's and VASP's mean charges of an element differed by 0.01 e in the median, and by about 0.3 e at most, in perchlorates, where our DFT code's match a calculation with all the electrons."}, "notes": ["A Bader charge is not an oxidation state: in a salt it's usually smaller, and in an alloy it also counts how the atoms share the space.", "Our own script averages the atoms' charges, and gives any maximum of the density on a bond between two like atoms of a non-metal or metalloid to those atoms.", "The remaining notes are on the crystal's structure and ground state.", "The gap of a halide in r²SCAN+rVV10 is typically 25 to 35% too narrow, by our tests."], "values": {"mean_charges_e": {"Mg": 1.73, "Br": -0.83, "Cl": -0.88}, "mean_basin_volumes_Å3": {"Mg": 5.5, "Br": 35.9, "Cl": 30.9}}, "structure": {"cell": {"a": 7.346, "c": 18.01}, "sites": [["Mg", "3a", 0, 0, 0], ["Mg", "9e", 0.5, 0, 0], ["Br", "6c", 0, 0, 0.2459], ["Cl", "18h", 0.1657, 0.8343, 0.5921]], "relaxed_in": "r²SCAN+rVV10", "starting_structure": "a calculated one from the Alexandria database"}, "ground_state": {"method": "r²SCAN+rVV10", "program": "our DFT code", "energy_above_hull_meV_per_atom": 5, "magnetic_order": "none"}, "run_times": {"this_property": ["Our DFT code, r²SCAN+rVV10 single point with Bader charges (12 atoms, 5×5×5 k-mesh): 23 s on 4 vCPUs (Intel Xeon)."]}}